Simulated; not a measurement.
{"formula": "Sc8Zn", "space_group": "I4/mmm", "property": "plasma frequency and Fermi velocity", "method": {"name": "r²SCAN", "program": "The DFT code and BoltzTraP2 26.3.1", "known_error": "In our tests on 28 metals, its plasma frequencies missed the measured ones by 13% in the median and were mostly too high, most of all in the magnets Fe and FeSn, at 1.7 and 2.6 times the measured."}, "notes": ["BoltzTraP2 interpolated the bands from 891 irreducible k-points. The sums over the Fermi surface are at 300 K, without spin–orbit coupling. The plasma frequency is Drude's, unscreened. All electrons are taken to have one mean free path λ, which isn't calculated. Correlations that make electrons heavier are left out.", "These are the figures of the magnetic order that is given, and can change much with that order.", "The remaining notes are on the crystal's structure and ground state.", "r²SCAN can give a metal moments that are too large, or that the real one lacks, and can choose the wrong order."], "caution": "The crystal's structure or ground state is in some doubt; see the notes after the results.", "values": {"plasma_frequency_eV": 1.6, "rms_fermi_velocity_1e5_m_per_s": 1.44, "resistivity_times_mean_free_path_1e-16_ohm_m2": 31.5, "lowest_plasma_frequency_eV": 1.54, "highest_plasma_frequency_eV": 1.71, "resistivity_times_mean_free_path_along_best_axis_1e-16_ohm_m2": 28.0, "resistivity_times_mean_free_path_along_worst_axis_1e-16_ohm_m2": 33.6, "spin_polarisation_of_current_percent": -9}, "structure": {"cell": {"a": 9.68, "c": 4.543}, "sites": [["Sc", "8h", 0.3394, 0.3394, 0], ["Sc", "8i", 0.3296, 0, 0], ["Zn", "2a", 0, 0, 0]], "relaxed_in": "r²SCAN", "starting_structure": "a calculated one from the Alexandria database"}, "ground_state": {"method": "r²SCAN", "program": "dft", "energy_above_hull_meV_per_atom": 124, "magnetic_order": "ferrimagnetic", "kind_of_order_is_decided_in_this_method": false}, "notes_on_the_results": {"notes": ["The plasma frequency is 1.54 eV in the ab plane and 1.71 along c, with a root mean square of 1.60.", "The resistivity times λ is 33.6 × 10⁻¹⁶ Ω m² in the ab plane and 28.0 along c, with a harmonic mean of 31.5.", "The mean plasma frequency is 1.08 eV for the majority spin and 1.18 eV for the minority spin, which add in squares. In these sums the two spins have 0.74 and 0.38 states per eV and atom, with root-mean-square velocities of 1.19 and 1.84 × 10⁵ m/s. With one relaxation time, the current's spin polarisation is 9%, in favour of the minority spin.", "The remaining notes are on the crystal's structure and ground state.", "The magnetic order is undecided, since the lowest states are too close to rank with confidence.", "In its magnetic order, a distortion shifts atoms by up to 0.01 Å, which is averaged out in the structure that is given."]}, "run_times": {"this_property": ["r²SCAN single point with band energies, 10 runs (18 atoms, 384 k-points, spin-polarised): from 70 s (bands at 66 k-points) to 4.1 min (bands at 446 k-points) on 16 vCPUs (Intel Xeon), summing to 23 min.", "BoltzTraP2, band interpolation and Boltzmann transport, 5 runs (18 atoms): from 3 s (30 bands, 30 irreducible k-points) to 11 s (33 bands, 891 irreducible k-points) on 4 vCPUs (AMD EPYC), summing to 26 s.", "Together these used 6.3 vCPU-hours."]}}